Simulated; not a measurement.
{"formula": "La11V4O26", "space_group": "P-1", "property": "effective masses", "method": {"name": "HSE06 without spin–orbit coupling or phonons, as the bare bands' conductivity masses, averaged over each edge's carriers at 300 K", "program": "dft", "known_error": "We have no test on magnets or on bands so narrow or on so narrow a gap, and in our tests on 15 crystals without moments and with gaps over 1 eV, HSE06's electron masses were typically 10% from the measured ones, while holes' are less sure."}, "notes": ["Those differ slightly, which adds to the error of any difference between the runs, and can by itself fail a check.", "HSE06 can hold up moments and open a false gap in a compound that is really a metal, as many with one d electron or a mixed valence are.", "Coordinates of k are in the reciprocal axes of the conventional cell.", "The remaining notes are on the crystal's structure and ground state.", "r²SCAN+U can choose the wrong magnetic order, or give one to a crystal that really has none.", "A U can give moments to a compound with one d electron that really has none, as it does the metal SrVO₃, and VO₂, whose ions really pair."], "caution": "Some of these results are doubtful; see the notes after them.", "structure": {"cell": {"a": 7.085, "b": 10.19, "c": 10.285, "alpha": 77.72, "beta": 71.59, "gamma": 69.95}, "sites": [["La", "1a", 0, 0, 0], ["La", "2i", 0.0885, 0.6545, 0.8397], ["La", "2i", 0.2199, 0.0156, 0.5951], ["La", "2i", 0.3238, 0.3635, 0.3412], ["La", "2i", 0.3766, 0.0291, 0.1934], ["La", "2i", 0.48, 0.6694, 0.0464], ["V", "2i", 0.0985, 0.318, 0.8075], ["V", "2i", 0.2219, 0.7276, 0.4567], ["O", "2i", 0.0152, 0.9058, 0.7995], ["O", "2i", 0.0188, 0.4627, 0.6963], ["O", "2i", 0.0308, 0.2704, 0.4989], ["O", "2i", 0.103, 0.7355, 0.0642], ["O", "2i", 0.1746, 0.392, 0.9158], ["O", "2i", 0.196, 0.9056, 0.406], ["O", "2i", 0.2663, 0.2736, 0.1684], ["O", "2i", 0.2684, 0.1552, 0.7519], ["O", "2i", 0.3238, 0.6841, 0.5974], ["O", "2i", 0.3607, 0.6311, 0.3242], ["O", "2i", 0.3619, 0.9199, 0.0095], ["O", "2i", 0.443, 0.5797, 0.8663], ["O", "2i", 0.4503, 0.1078, 0.3851]], "relaxed_in": "r²SCAN+U (U = 1 eV on V)", "starting_structure": "a calculated one from the Materials Project"}, "values": {"electron_mass_mₑ": 23, "electron_mass_in_the_lightest_direction_mₑ": 8.3, "electron_mass_in_the_heaviest_direction_mₑ": "over 50", "electron_density_of_states_mass_mₑ": 6.9, "effective_density_of_conduction_states_at_300_K_per_cm3": 4.5e+20, "hole_mass_mₑ": 21, "hole_mass_in_the_lightest_direction_mₑ": 8.9, "hole_mass_in_the_heaviest_direction_mₑ": "over 50", "hole_density_of_states_mass_mₑ": 5.9, "effective_density_of_valence_states_at_300_K_per_cm3": 3.6e+20}, "ground_state": {"method": "r²SCAN+U", "program": "dft", "energy_above_hull_meV_per_atom": 0, "magnetic_order": "ferromagnetic", "kind_of_order_is_decided_in_this_method": false}, "notes_on_the_results": {"notes": ["Electrons at 300 K, from the DFT code's levels in HSE06, without spin–orbit coupling, which isn't set up here for magnets. The sums are on a k-mesh of 288 points, which is filled where there are carriers. HSE06's levels were found at 224 distinct points, and give a gap of 0.11 eV. The electrons lie in one valley at the zone-boundary point k = (0, 0, 0.5).", "Over all their valleys, the conductivity mass is 8.35 mₑ at 2° from a, 90 at 9° from the normal to the ac plane and over 1000 at 2° from the normal to the ab plane, with a harmonic mean of 22.7. The density-of-states mass is 6.87 mₑ, and so the complexity factor is 0.2, which is that mass over the conductivity mass's harmonic mean in all three directions, both unrounded, to the power 3/2. Among the calculated states within 0.1 eV of the edge, the next band of its spin lies at least 1.43 eV higher at the same wavevector.", "A mass over 50 mₑ is only rough.", "The electrons' edge is of the majority spin. The density-of-states mass is that of one band with both spins which would hold as many carriers. The masses are averaged over any magnetic domains, with the moments held in their order, which a real crystal may have lost at 300 K.", "The least direct gap is only 0.17 eV. Light masses often go nearly as that gap, and then share HSE06's error in it. Their mean at 300 K can be well above the mass at the edge itself.", "Holes at 300 K, from the DFT code's levels in HSE06, without spin–orbit coupling, which isn't set up here for magnets. The sums are on a k-mesh of 288 points, which is filled where there are carriers. HSE06's levels were found at 219 distinct points, and give a gap of 0.11 eV. The holes lie in one valley at the zone-boundary point k = (0.5, 0.5, 0).", "Over all their valleys, the conductivity mass is 8.86 mₑ at 2° from a, 32.2 at 7° from the normal to the ac plane and 490 normal to the ab plane, with a harmonic mean of 20.6. The density-of-states mass is 5.93 mₑ, and so the complexity factor is 0.2, which is that mass over the conductivity mass's harmonic mean in all three directions, both unrounded, to the power 3/2. Among the calculated states within 0.1 eV of the edge, the next band of its spin lies at least 2.97 eV lower at the same wavevector.", "The holes' edge is of the majority spin. The density-of-states mass is that of one band with both spins which would hold as many carriers. The masses are averaged over any magnetic domains, with the moments held in their order, which a real crystal may have lost at 300 K.", "Real carriers in bands so narrow often hop as small polarons, which are left out.", "The remaining notes are on the crystal's structure and ground state.", "The magnetic order is undecided, since the lowest states are too close to rank with confidence.", "The ground state's Fermi level lies less than 0.1 eV above a gap of about 2.6 eV, with 1 electron between them for every 41 atoms, and less than 0.1 eV below a gap of about 0.7 eV, with 1 hole between them for every 41 atoms. A functional without exact exchange, or a high symmetry, can spread out a carrier that the real crystal traps.", "The crystal comes out as a metal with its U, which suits insulators: a U favours moments, and an order of charges or orbitals that would open a gap can be missed."]}, "run_times": {"this_property": ["HSE06 single point with band energies, 61 runs (41 atoms, 18 k-points, spin-polarised): from 1.7 min to 3.0 min (both of those: bands at 8 k-points) on 32 vCPUs (AMD EPYC), summing to 2.3 h.", "PBEsol+U single point, 2 runs (41 atoms, 4 k-points, spin-polarised): 18 to 19 s each on 4 vCPUs (AMD EPYC).", "PBEsol+U search for the lowest filling of the orbitals (41 atoms, 4 k-points, spin-polarised, light settings): 5.5 min on 4 vCPUs (AMD EPYC).", "HSE06 single point with band energies (41 atoms, 18 k-points, bands at 4 k-points, spin-polarised): 29 min on 32 vCPUs (AMD EPYC).", "Together these used 88 vCPU-hours."]}}